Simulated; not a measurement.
{"formula": "Ta4W3Cr", "space_group": "P4/mmm", "property": "plasma frequency and Fermi velocity", "method": {"name": "r²SCAN", "program": "The DFT code and BoltzTraP2 26.3.1", "known_error": "In our tests on 28 metals, its plasma frequencies missed the measured ones by 13% in the median and were mostly too high, most of all in the magnets Fe and FeSn, at 1.7 and 2.6 times the measured."}, "notes": ["BoltzTraP2 interpolated the bands from 2436 irreducible k-points. The sums over the Fermi surface are at 300 K, without spin–orbit coupling. The plasma frequency is Drude's, unscreened. All electrons are taken to have one mean free path λ, which isn't calculated. Correlations that make electrons heavier are left out.", "These are the figures of the magnetic order that is given, and can change much with that order.", "The remaining notes are on the crystal's structure and ground state.", "r²SCAN puts the magnetic metals Cr, Fe and Co too low in energy beside many of their compounds, so one that has been made can seem unstable, most of all where that element is among its competing phases.", "r²SCAN can give a metal moments that are too large, or that the real one lacks, and can choose the wrong order."], "structure": {"cell": {"a": 3.199, "c": 12.789}, "sites": [["Ta", "2g", 0, 0, 0.1273], ["Ta", "2g", 0, 0, 0.381], ["W", "1c", 0.5, 0.5, 0], ["W", "2h", 0.5, 0.5, 0.2544], ["Cr", "1d", 0.5, 0.5, 0.5]], "relaxed_in": "r²SCAN", "starting_structure": "a calculated one from the Alexandria database"}, "values": {"plasma_frequency_eV": 6.61, "rms_fermi_velocity_1e5_m_per_s": 6.08, "resistivity_times_mean_free_path_1e-16_ohm_m2": 7.57, "lowest_plasma_frequency_eV": 5.6, "highest_plasma_frequency_eV": 7.06, "resistivity_times_mean_free_path_along_best_axis_1e-16_ohm_m2": 6.52, "resistivity_times_mean_free_path_along_worst_axis_1e-16_ohm_m2": 11.1, "spin_polarisation_of_current_percent": -1}, "ground_state": {"method": "r²SCAN", "program": "dft", "energy_above_hull_meV_per_atom": 46, "magnetic_order": "ferromagnetic"}, "notes_on_the_results": {"notes": ["The plasma frequency is 7.06 eV in the ab plane and 5.60 along c, with a root mean square of 6.61.", "The resistivity times λ is 6.52 × 10⁻¹⁶ Ω m² in the ab plane and 11.1 along c, with a harmonic mean of 7.57.", "The mean plasma frequency is 4.66 eV for the majority spin and 4.69 eV for the minority spin, which add in squares. In these sums the two spins have 0.29 and 0.45 states per eV and atom, with root-mean-square velocities of 6.88 and 5.52 × 10⁵ m/s. With one relaxation time, the current's spin polarisation is 1%, in favour of the minority spin."]}, "run_times": {"this_property": ["r²SCAN single point with band energies, 12 runs (8 atoms, 1,024 k-points, spin-polarised): from 15 s (bands at 72 k-points) to 34 s (bands at 812 k-points) on 16 vCPUs, summing to 5.2 min.", "BoltzTraP2, band interpolation and Boltzmann transport, 5 runs (8 atoms, 21 bands): from 19 s (363 irreducible k-points) to 81 s (2,436 irreducible k-points) on 4 vCPUs (AMD EPYC), summing to 3.0 min.", "Together these used 95 vCPU-minutes."]}}